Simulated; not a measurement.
{"formula": "CuFeO2", "space_group": "R-3m", "property": "surface energy and band edges", "of": {"face": "(0 1 -1 5)", "termination": "half a plane of Cu, with O at 0.97 Å beneath it as cut"}, "method": {"name": "r²SCAN+U (U = 2.5 eV on Fe) on a slab", "program": "dft", "known_error": "Magnets with a gap are untested, and on ten faces of other crystals ionisation energies were on average 0.8 eV too low in r²SCAN and 0.4 eV off in HSE06, and up to 1.7 and 1.1 too low. No slab in those tests had a U."}, "notes": ["The slab was started in the crystal's magnetic order, and no other was tried at the face.", "The band edges are the crystal's own, and leave out the face's states in the gap.", "The moments are sizes, for each element's outermost atoms, however deep those lie. Each is within a sphere whose radius is about 0.4 of its atom's shortest bond, so a change in that bond at the face changes the value by that alone.", "The cut leaves half of one plane on each side, and a face that ends in a whole plane can have very different values.", "The cut breaks 9.2 Fe–O (2.03 Å) and 4.6 Cu–O (1.82 Å) bonds per nm², for the two new faces together.", "With a U, the d or f electrons at a face may have several states, and no other was sought.", "The slab is bare and stoichiometric. A learned potential (PET-OMat) chose its cut and starting positions, from which r²SCAN+U relaxed it, with its middle held. A reconstruction may have been missed.", "The remaining notes are on the crystal's structure and ground state.", "r²SCAN binds monovalent Cu in oxides too weakly against divalent Cu and the metal, by about 0.1 eV for each Cu atom in our test against measurement. So it makes Cu₂O unstable against CuO and Cu, though the real one is stable.", "In our tests on oxides, the gap in r²SCAN with a U missed measured ones by 0.5 eV on average, and was about as often too wide as too narrow.", "r²SCAN+U can choose the wrong magnetic order, or give one to a crystal that really has none."], "caution": "The crystal's structure or ground state is in some doubt; see the notes after the results.", "structure": {"cell": {"a": 3.04, "c": 17.134}, "sites": [["Cu", "3a", 0, 0, 0], ["Fe", "3b", 0, 0, 0.5], ["O", "6c", 0, 0, 0.1066]], "relaxed_in": "r²SCAN+U (U = 2.5 eV on Fe)", "starting_structure": "a measured one from the Crystallography Open Database", "slab": {"atoms": 96, "thickness_A": 25.1, "surface_cell": {"a": 3.03, "b": 14.41, "gamma": 90.0}}}, "values": {"surface_energy_J_per_m2": 1.22, "ionisation_energy_eV": 4.98, "electron_affinity_eV": 4.05, "gap_at_face_eV": 0.77, "empty_surface_states_below_conduction_bottom_eV": 0.16, "tensile_surface_stress_averaged_over_directions_N_per_m": 1.0, "outer_atoms_move_out_from_slab_middle_A": {"Cu": -0.71}, "moment_within_spheres_of_topmost_atoms_μB": {"Fe": 3.88}, "their_moment_within_spheres_in_the_crystal_μB": {"Fe": 3.99}}, "ground_state": {"method": "r²SCAN+U", "program": "dft", "energy_above_hull_meV_per_atom": 12, "magnetic_order": "antiferromagnetic"}, "notes_on_the_results": {"notes": ["A calculation of the band edges in HSE06 failed.", "The remaining notes are on the crystal's structure and ground state.", "In its magnetic order, a distortion strains the crystal by up to 0.2%, which is averaged out in the structure that is given."]}, "run_times": {"this_property": ["The learned potential PET-OMat, first guess at the structure, which DFT may not use (16 atoms): 13 s on 4 vCPUs (Intel Xeon).", "The learned potential PET-OMat, screening and relaxations of candidate slabs, 5 runs: from 7 s (at most 96 atoms) to 4.7 min (at most 96 atoms, 8 faces) on 16 vCPUs (AMD EPYC), summing to 11 min.", "r²SCAN+U relaxation in a fixed cell, 8 runs (spin-polarised, cell with vacuum): from 2.1 min (80 atoms, 9 k-points, 5 steps) to 8.8 min (176 atoms, 6 k-points, 4 steps) on 16 vCPUs (AMD EPYC), summing to 41 min.", "r²SCAN+U single point, 14 runs (spin-polarised): from 29 s (16 atoms, 224 k-points) to 7.2 min (176 atoms, 9 k-points, cell with vacuum) on 16 vCPUs (AMD EPYC), summing to 45 min.", "r²SCAN+U single point with band energies, 5 runs (spin-polarised): from 14 s (16 atoms, 120 k-points, bands at 1 k-point) to 18 min (96 atoms, 20 k-points, bands at 23 k-points, cell with vacuum) on 16 vCPUs (AMD EPYC), summing to 52 min.", "r²SCAN+U single point with band energies (16 atoms, 48 k-points, bands at 1 k-point, spin-polarised): 24 s on 4 vCPUs (AMD EPYC).", "HSE06 single point with band energies (16 atoms, 48 k-points, bands at 5 k-points, spin-polarised): 69 s on 16 vCPUs (AMD EPYC).", "HSE06 single point, with its SCF unconverged, 3 runs (spin-polarised, cell with vacuum): from 21 min (80 atoms, 4 k-points) to 32 min (64 atoms, 12 k-points) on 32 vCPUs (AMD EPYC), summing to 81 min.", "HSE06 single point (80 atoms, 4 k-points, spin-polarised, cell with vacuum): 93 min on 32 vCPUs (AMD EPYC).", "HSE06 single point, unfinished, 2 runs (64 atoms, 12 k-points, spin-polarised, cell with vacuum): 5.0 h each on 32 vCPUs (AMD EPYC).", "Together these used 453 vCPU-hours.", "These runs were for 4 cuts of its faces together."]}}